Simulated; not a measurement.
{"reaction": "Ta(OtBu)5 + NH3 → Ta(NH2)(OtBu)4 + tBuOH", "what": "Exchange of OtBu in pentakis(tert-butoxo)tantalum with NH3, in the gas", "ligands": {"OtBu": "tert-butoxo", "NH2": "amido"}, "about": "Each species is calculated as one uncharged molecule in vacuum, in its lowest form found, whatever its form in a real solid, liquid or vapour. Molecules are chosen to fill series, and some have never been made.", "series": ["Exchange of X in TaX5 with NH3, in the gas", "Exchange of OtBu in Ta(OtBu)5 with a co-reactant, in the gas"], "method": {"program": "The DFT code, in Gaussian basis sets, with all electrons and scalar relativity (X2C).", "structures": "Shapes, conformers and spins were searched with the learned potential OrbMol-v2. The lowest few of each spin were then relaxed in PBE0-D3(BJ), which also gave the harmonic vibrations. That used x2c-TZVPPall on C and H, and the energies' basis on other atoms.", "energies": "Single points on those structures, each with a search for lower electronic states, in x2c-TZVPPall (quadruple zeta from K on) with added diffuse functions, and with no counterpoise correction. Open shells are unrestricted, and so is a singlet where that lowers it. Each species has the spin that is lowest in ωB97M-V, which is the main method. ωB97M(2) is a double hybrid.", "thermal_terms": "An ideal gas at 1 bar, of rigid rotors with PBE0-D3(BJ)'s unscaled harmonic vibrations. The entropy of modes under about 100 cm⁻¹ is damped by Grimme's formula. Only one conformer counts, so entropies and free energies of floppy molecules are rough. All the methods share these terms, and the spin–orbit shift.", "charges_and_bond_orders": "Intrinsic charges and spin populations come from the DFT code's own form of intrinsic atomic orbitals, and bond orders are Wiberg–Mayer indices in similar orbitals.", "spin_orbit_coupling": "Its shift is that of self-consistent two-component PBE0, in a triple-zeta basis with spin–orbit core potentials on heavy atoms. A light degenerate radical has its first-order lowering instead, and a free F, Cl or Br atom has its hydride's shift plus that lowering (an atom's from the DFT code's built-in PBE atom)."}, "check_against_measurements": "This reaction counts as unchecked, as the check had too few cases like it. On 30 measured exchange enthalpies (nearly all the mean, per ligand, of replacing all of a centre's halides, methyls or hydrides with HF or water), ωB97M-V is off by a mean of 5 kJ/mol (11%), and passes the marks that were set beforehand.", "check_of_the_search": "Of 139 random reactions that were searched again, with 2.5 times the effort and other random starts, 0 of 263 species and 2 of 32 saddles came out over 4 kJ/mol lower. The largest fall in a barrier was 41 kJ/mol (13%). The reaction enthalpies moved by a mean of 0.1 kJ/mol (0.04%). That leaves out 1 whose repeat hadn't ended.", "products_less_reactants": {"enthalpy_at_298_K_kJ_per_mol": {"ωB97M-V": 44.1, "PBE0-D3(BJ)": 40.2, "r²SCAN-D4": 40.8, "ωB97M(2)": 43.9}, "agreement": "The 4 values agree on its sign. They span 4 kJ/mol, or 9% of ωB97M-V's.", "its_parts_kJ_per_mol": {"ωB97M-V electronic energy": 45.0, "spin–orbit shift": -0.1, "PBE0-D3(BJ) zero-point energy": 2.9, "heating to 298 K": -3.7}, "PBE0-D3(BJ)_entropy_at_298_K_J_per_mol_K": 39, "ωB97M-V_Gibbs_energy_at_1_bar_kJ_per_mol": {"298 K": 33, "500 K": 23, "700 K": 12}, "D3(BJ)_dispersion's_part_of_PBE0's_value_kJ_per_mol": 20.5}, "barrier": {"path": "One step, in the reactant's spin, in which one molecule of the co-reactant binds to the centre, and passes a hydrogen to the leaving ligand's donor atom. No other mechanism was searched, and one may be faster. Any complex of the two reactants isn't calculated here. Where a Lewis acid meets a base such as NH3 or H2O, the barrier from their complex can be higher by 100 kJ/mol or more.", "search": "It's the lowest found in 48 tries with the learned potential OrbMol-v2, refined in PBE0-D3(BJ). Only the potential's own saddle, which lies close by, was followed downhill to both sides.", "check_against_measurements": "This kind of step is unchecked, as the check had no such case. A check on 9 measured activation energies (of β-hydride elimination from alkyls of B, Al and Ga, and of the decay of SiH4, Si2H6 and GeH4) missed its marks, as only 5 gave a saddle in PBE0. With ωB97M-V added for such saddles, 9 of the same cases give one, and ωB97M-V is off by a mean of 10 kJ/mol (6.3%), and most on Si2H6, whose saddle lies under its products. Its changes between like molecules are 83% off, and too few are clear for a verdict.", "notes": ["In enthalpy the saddle lies below the separate products, so parting those takes more than this barrier."], "from_the_separate_reactants_to_the_saddle_without_tunnelling": {"enthalpy_at_298_K_kJ_per_mol": {"ωB97M-V": 13.9, "PBE0-D3(BJ)": 10.9, "r²SCAN-D4": 10.7, "ωB97M(2)": 14.9}, "agreement": "The 4 values agree on its sign. They span 4 kJ/mol, or 30% of ωB97M-V's.", "its_parts_kJ_per_mol": {"ωB97M-V electronic energy": 19.1, "spin–orbit shift": 0.4, "PBE0-D3(BJ) zero-point energy": 0.5, "heating to 298 K": -6.2}, "PBE0-D3(BJ)_entropy_at_298_K_J_per_mol_K": -171, "ωB97M-V_Gibbs_energy_at_1_bar_kJ_per_mol": {"298 K": 65, "500 K": 99, "700 K": 133}, "D3(BJ)_dispersion's_part_of_PBE0's_value_kJ_per_mol": -19.3}, "saddle_in_PBE0-D3(BJ)": {"imaginary_wavenumber_cm⁻¹": 622, "breaking": [{"bond": "N–H", "length_Å": 1.412, "order": 0.34}, {"bond": "Ta–O", "length_Å": 2.244, "order": 0.34}], "forming": [{"bond": "O–H", "length_Å": 1.116, "order": 0.49}, {"bond": "Ta–N", "length_Å": 2.191, "order": 0.51}], "moving_hydrogen's_intrinsic_charge_e": 0.34, "centre's_intrinsic_charge_e": 1.79, "atoms_Å": "Ta 0.000 0.000 0.000; C -3.049 0.972 -2.305; C -2.535 -0.432 -2.012; C -2.336 -1.200 -3.312; C -3.514 -1.167 -1.105; O -1.295 -0.343 -1.362; H -4.010 0.930 -2.822; H -2.345 1.510 -2.944; H -3.178 1.529 -1.377; H -3.282 -1.311 -3.845; H -1.937 -2.195 -3.106; H -1.634 -0.676 -3.963; H -3.162 -2.181 -0.911; H -4.501 -1.229 -1.570; H -3.600 -0.643 -0.154; C -1.564 2.384 2.903; C -2.161 1.052 2.472; C -1.664 -0.073 3.360; C -3.681 1.119 2.503; O -1.781 0.781 1.121; H -1.832 2.607 3.937; H -0.479 2.350 2.820; H -1.936 3.194 2.272; H -2.107 -1.019 3.048; H -1.943 0.113 4.399; H -0.580 -0.160 3.293; H -4.041 1.902 1.832; H -4.108 0.168 2.181; H -4.041 1.336 3.511; C 1.346 0.962 -3.280; C 1.987 -0.161 -2.479; C 3.490 0.048 -2.374; C 1.677 -1.513 -3.103; O 1.460 -0.147 -1.168; H 1.548 1.925 -2.808; H 1.743 0.982 -4.297; H 0.266 0.820 -3.328; H 3.709 1.006 -1.901; H 3.941 -0.745 -1.775; H 3.950 0.037 -3.364; H 2.054 -1.560 -4.127; H 2.148 -2.310 -2.526; H 0.601 -1.682 -3.117; C 1.071 -3.615 1.569; C -0.192 -3.132 0.868; C -1.422 -3.469 1.698; C -0.301 -3.751 -0.518; O -0.097 -1.737 0.737; H 1.051 -4.699 1.704; H 1.951 -3.353 0.980; H 1.159 -3.143 2.549; H -2.316 -3.042 1.240; H -1.551 -4.551 1.770; H -1.323 -3.067 2.706; H -1.186 -3.376 -1.032; H -0.368 -4.838 -0.452; H 0.574 -3.492 -1.116; C 2.817 2.291 1.235; C 2.332 1.031 1.942; C 3.288 -0.127 1.684; C 2.211 1.277 3.439; O 1.061 0.694 1.440; H 2.856 2.122 0.158; H 2.136 3.122 1.434; H 3.812 2.575 1.581; H 3.359 -0.326 0.616; H 2.921 -1.028 2.178; H 4.285 0.099 2.068; H 1.537 2.111 3.643; H 1.818 0.389 3.936; H 3.186 1.512 3.871; N -0.476 2.101 -0.403; H -1.442 1.665 0.530; H 0.169 2.798 -0.060; H -0.804 2.372 -1.317"}}, "rates": {"method": "Transition-state theory for this one path, with no tunnelling or recrossing, for a free precursor molecule in 100 Pa of the co-reactant. It's capped where the step or its reverse would outrun the collisions of hard spheres 5 Å across. Where the two bind by over about 90 kJ/mol, most of the precursor can be held as their complex, and reacts more slowly than this. It's the forward rate alone, in the high-pressure limit, so a small molecule at a reactor's pressure can be far slower, and a surface far faster. The rates aren't checked against measurements, and an error of 10 kJ/mol changes one 8-fold at 300 °C. The methods share their entropies, whose error can be tenfold too, and isn't in the spread.", "200 °C": {"log10_of_the_rate_per_s": {"ωB97M-V": -0.5, "PBE0-D3(BJ)": -0.1, "r²SCAN-D4": -0.1, "ωB97M(2)": -0.6}, "spread_across_methods_in_powers_of_ten": 0.5, "in_ωB97M-V": {"set_by": "the saddle", "ΔH_kJ_per_mol": 14, "log10_of_the_prefactor_of_exp(−ΔH/RT)_per_s": 1.1}}, "300 °C": {"log10_of_the_rate_per_s": {"ωB97M-V": -0.1, "PBE0-D3(BJ)": 0.2, "r²SCAN-D4": 0.2, "ωB97M(2)": -0.2}, "spread_across_methods_in_powers_of_ten": 0.4, "in_ωB97M-V": {"set_by": "the saddle", "ΔH_kJ_per_mol": 15, "log10_of_the_prefactor_of_exp(−ΔH/RT)_per_s": 1.2}}, "400 °C": {"log10_of_the_rate_per_s": {"ωB97M-V": 0.2, "PBE0-D3(BJ)": 0.4, "r²SCAN-D4": 0.4, "ωB97M(2)": 0.1}, "spread_across_methods_in_powers_of_ten": 0.3, "in_ωB97M-V": {"set_by": "the saddle", "ΔH_kJ_per_mol": 16, "log10_of_the_prefactor_of_exp(−ΔH/RT)_per_s": 1.4}}}, "species": [{"species": "Ta(OtBu)5", "name": "pentakis(tert-butoxo)tantalum", "formula": "C20H45O5Ta", "spin": "singlet", "starts_relaxed": {"by the learned potential": 56, "by DFT, until clearly higher": 2}, "in_PBE0-D3(BJ)": {"bonds_to_the_centre": [{"ligand": "OtBu", "count": 2, "distances_Å": {"Ta–O": 1.925}, "bond_order": 0.87, "relaxed_force_constant_N_per_m": 315, "ligand's_intrinsic_charge_e": -0.38}, {"ligand": "OtBu", "count": 2, "distances_Å": {"Ta–O": 1.903}, "bond_order": 0.93, "relaxed_force_constant_N_per_m": 332, "ligand's_intrinsic_charge_e": -0.37}, {"ligand": "OtBu", "count": 1, "distances_Å": {"Ta–O": 1.871}, "bond_order": 0.99, "relaxed_force_constant_N_per_m": 373, "ligand's_intrinsic_charge_e": -0.32}], "angles_degrees": {"O–Ta–O": [87, 88, 91, 92, 94, 114, 119, 127, 174]}, "centre's_charge_e": {"intrinsic": 1.82, "Bader": 3.04}, "dipole_moment_D": 1.06, "highest_filled_level_eV": -7.1, "orbital_gap_eV": 6.84, "zero_point_energy_kJ_per_mol": 1650.9, "entropy_at_298_K_J_per_mol_K": 893, "strongest_harmonic_infrared_bands_[cm⁻¹,km/mol]": [[1023, 1212], [1049, 338], [1213, 551], [1222, 407], [3134, 446]], "atoms_Å": "Ta 0.000 0.000 0.000; C -2.940 0.891 -2.256; C -2.459 -0.540 -2.044; C -2.312 -1.255 -3.381; C -3.444 -1.289 -1.154; O -1.203 -0.517 -1.411; H -3.922 0.901 -2.731; H -2.245 1.440 -2.893; H -3.007 1.404 -1.297; H -3.272 -1.312 -3.897; H -1.941 -2.270 -3.231; H -1.608 -0.726 -4.025; H -3.128 -2.325 -1.023; H -4.442 -1.291 -1.595; H -3.494 -0.811 -0.175; C -1.185 2.974 1.948; C -1.930 1.649 1.907; C -1.688 0.845 3.177; C -3.420 1.886 1.710; O -1.481 0.894 0.794; H -1.537 3.587 2.780; H -0.117 2.800 2.064; H -1.350 3.525 1.020; H -2.221 -0.107 3.122; H -2.046 1.389 4.053; H -0.624 0.644 3.297; H -3.598 2.450 0.793; H -3.950 0.935 1.639; H -3.834 2.451 2.547; C 0.804 1.423 -3.501; C 1.723 0.640 -2.578; C 3.115 1.254 -2.575; C 1.789 -0.824 -2.991; O 1.226 0.731 -1.254; H 0.735 2.461 -3.171; H 1.181 1.408 -4.526; H -0.194 0.988 -3.492; H 3.068 2.296 -2.254; H 3.769 0.712 -1.889; H 3.555 1.218 -3.573; H 2.197 -0.923 -3.999; H 2.433 -1.377 -2.304; H 0.794 -1.268 -2.971; C 1.277 -3.788 1.309; C 0.085 -3.144 0.619; C -1.169 -3.290 1.467; C -0.117 -3.732 -0.768; O 0.374 -1.765 0.494; H 1.118 -4.860 1.432; H 2.182 -3.636 0.718; H 1.429 -3.343 2.293; H -2.013 -2.793 0.987; H -1.420 -4.342 1.608; H -1.013 -2.836 2.447; H -0.932 -3.221 -1.280; H -0.353 -4.796 -0.703; H 0.789 -3.613 -1.364; C 2.892 2.274 1.354; C 2.396 0.946 1.911; C 3.323 -0.187 1.485; C 2.306 1.006 3.430; O 1.106 0.704 1.407; H 2.894 2.242 0.265; H 2.237 3.087 1.673; H 3.904 2.489 1.704; H 3.379 -0.236 0.397; H 2.943 -1.142 1.852; H 4.330 -0.036 1.879; H 1.630 1.804 3.739; H 1.926 0.060 3.822; H 3.287 1.194 3.872"}}, {"species": "NH3", "name": "ammonia", "formula": "H3N", "smiles": "N", "spin": "singlet"}, {"species": "Ta(NH2)(OtBu)4", "name": "amidotetrakis(tert-butoxo)tantalum", "formula": "C16H38NO4Ta", "spin": "singlet", "starts_relaxed": {"by the learned potential": 48, "by DFT, until clearly higher": 2}, "in_PBE0-D3(BJ)": {"bonds_to_the_centre": [{"ligand": "NH2", "count": 1, "distances_Å": {"Ta–N": 1.986}, "bond_order": 1.01, "relaxed_force_constant_N_per_m": 356, "ligand's_intrinsic_charge_e": -0.33}, {"ligand": "OtBu", "count": 2, "distances_Å": {"Ta–O": 1.911}, "bond_order": 0.9, "relaxed_force_constant_N_per_m": 327, "ligand's_intrinsic_charge_e": -0.36}, {"ligand": "OtBu", "count": 2, "distances_Å": {"Ta–O": 1.896}, "bond_order": 0.93, "relaxed_force_constant_N_per_m": 347, "ligand's_intrinsic_charge_e": -0.36}], "angles_degrees": {"N–Ta–O": [86, 120], "O–Ta–O": [91, 92, 119, 173]}, "centre's_charge_e": {"intrinsic": 1.77, "Bader": 2.99}, "dipole_moment_D": 0.55, "highest_filled_level_eV": -7.02, "orbital_gap_eV": 6.73, "zero_point_energy_kJ_per_mol": 1388.1, "entropy_at_298_K_J_per_mol_K": 800, "strongest_harmonic_infrared_bands_[cm⁻¹,km/mol]": [[1032, 1239], [1215, 384], [1223, 471], [3131, 203], [3135, 242]], "atoms_Å": "Ta 0.000 0.000 0.000; N -0.837 1.779 -0.285; H -0.320 2.638 -0.370; H -1.829 1.928 -0.360; C -2.609 -2.704 -1.036; C -2.896 -1.243 -0.717; C -4.097 -1.120 0.210; C -3.132 -0.463 -2.004; O -1.773 -0.711 -0.060; H -2.440 -3.267 -0.117; H -3.447 -3.157 -1.569; H -1.714 -2.780 -1.654; H -4.996 -1.523 -0.260; H -3.917 -1.667 1.137; H -4.277 -0.072 0.460; H -3.334 0.588 -1.788; H -2.249 -0.518 -2.642; H -3.985 -0.868 -2.552; C 0.757 -1.058 4.036; C -0.323 -1.068 2.964; C -0.871 -2.473 2.769; C -1.439 -0.096 3.320; O 0.289 -0.650 1.758; H 0.354 -1.385 4.996; H 1.572 -1.727 3.755; H 1.162 -0.052 4.155; H -0.067 -3.155 2.488; H -1.619 -2.474 1.976; H -1.333 -2.840 3.688; H -1.911 -0.378 4.263; H -1.039 0.914 3.422; H -2.197 -0.091 2.537; C 0.799 -2.248 -3.506; C 1.374 -1.165 -2.605; C 1.405 0.173 -3.331; C 2.764 -1.551 -2.123; O 0.516 -1.063 -1.483; H 1.423 -2.388 -4.391; H 0.743 -3.195 -2.967; H -0.206 -1.976 -3.831; H 2.038 0.116 -4.219; H 1.796 0.949 -2.672; H 0.398 0.456 -3.641; H 3.450 -1.660 -2.965; H 2.724 -2.497 -1.581; H 3.151 -0.784 -1.452; C 3.512 2.361 -0.406; C 2.719 1.617 0.659; C 2.127 2.596 1.665; C 3.600 0.600 1.374; O 1.673 0.922 0.027; H 3.921 1.659 -1.134; H 4.339 2.917 0.040; H 2.867 3.066 -0.935; H 1.523 2.058 2.398; H 2.916 3.136 2.192; H 1.489 3.327 1.164; H 3.006 0.037 2.093; H 4.417 1.096 1.900; H 4.027 -0.102 0.656"}}, {"species": "tBuOH", "name": "tert-butanol", "formula": "C4H10O", "smiles": "CC(C)(C)O", "spin": "singlet"}], "run_times": ["search over shapes, conformers and spins, with the learned potential OrbMol-v2, 4 runs (4 to 71 atoms): 11 to 2,508 s each on 4 vCPUs (AMD EPYC).", "PBE0-D3(BJ) relaxations and vibrations, in the DFT code (71 atoms): 134 s on one H200.", "single points in four functionals, with PBE0's charges and bond orders, in the DFT code, 2 runs (71 to 75 atoms): 57 to 60 s each on one H200.", "PBE0-D3(BJ) relaxations and vibrations, in the DFT code, 2 runs (4 to 15 atoms): 7 to 30 s each on 4 vCPUs (AMD EPYC).", "single points in four functionals, with PBE0's charges and bond orders, in the DFT code, 2 runs (4 to 15 atoms): 15 to 38 s each on 4 vCPUs (AMD EPYC).", "PBE0-D3(BJ) relaxations and vibrations, in the DFT code (60 atoms): 2,014 s on 32 vCPUs (AMD EPYC).", "single points in four functionals, with PBE0's charges and bond orders, in the DFT code (60 atoms): 607 s on 32 vCPUs (AMD EPYC).", "PBE0 single points without and with spin–orbit coupling, in the DFT code, 3 runs (60 to 75 atoms): 44 to 86 s each on 32 vCPUs (AMD EPYC).", "PBE0 single points without and with spin–orbit coupling, in the DFT code, 2 runs (4 to 15 atoms): 3 to 5 s each on 4 vCPUs (AMD EPYC).", "search for the saddle point, with the learned potential OrbMol-v2 (75 atoms): 5,388 s on 4 vCPUs (AMD EPYC).", "PBE0-D3(BJ) saddle search and vibrations, in the DFT code (75 atoms): 66 s on one H200."]}